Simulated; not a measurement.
{"subject": "Diffusion of one Mo adatom on W(110) with Ag in a quarter of its top layer", "series": ["Adatoms on W(110) with Ag in a quarter of its top layer, in which the adatom changes", "Mo adatoms on W(110), with a solute in a quarter of its top layer, in which the solute changes"], "substrate": "The cell has Ag₄W₆₀ and one adatom, in 10.95 × 10.95 Å at 109°, and is 22.2 Å high. It was cut from the bcc crystal (a = 3.162 Å in r²SCAN+rVV10), with close-packed rows along x, and its lowest 32 atoms are held. The added element's arrangement is a chosen model, p(2×2), and wasn't compared with others, such as mixed, clustered or misfitted ones. The clean slab was relaxed in each semilocal method, also from one random shake, which found nothing lower by over 0.02 eV. No other reconstruction was tried, whatever the real face does.", "method": {"r²SCAN+rVV10": "Plane-wave PAW in the DFT code, with a cutoff of 450 eV (the middle of a smooth one), 3 × 3 k-points centred on Γ, Gaussian smearing of 0.15 eV extrapolated to zero, and a dipole correction. Spin is collinear, with a free moment. Each site and saddle is converged to 0.03 eV/Å on DFT's own forces, and each saddle's DFT curvature along its path is negative or nearly zero, unless a doubt says otherwise. Forces had an SCF tolerance of 1e-6 eV an atom, which is looser than the default. Each energy had the default, and the program's search for lower electronic states.", "PBEsol": "Converged in the same way at its own lattice constant (-0.2%), with a cutoff of 420 eV. Its points began at r²SCAN+rVV10's, and it had no search of its own for other sites or paths.", "RPBE": "Converged in the same way at its own lattice constant (+1.1%), with a cutoff of 420 eV. Its points began at r²SCAN+rVV10's, and it had no search of its own for other sites or paths.", "search": "The learned potential PET-MAD-S v1.6.0 and then PET-OMat-S v1.0.0, corrected to this case's 40 r²SCAN+rVV10 points, proposed the structures. From 14 unlike places it found 2 sites and traced 4 paths between sites, and 2 exchanges with one surface atom, of which DFT followed the lowest if it came within about 0.6 eV of the hops. Every energy here is DFT's, but which sites a saddle joins, and the stability of each point in other directions, rest on that corrected potential.", "left_out": "The energies have no zero-point or thermal part, and no spin–orbit coupling. The cell is neutral, and the surface has no defects but those named."}, "known_errors": ["No measurement on a strained, capped, alloyed or partly covered metal was compared. Against 87 measured barriers on flat faces, mostly of metals, r²SCAN+rVV10's median error is 26% (0.08 eV), more often too high than too low, which misses our mark of 20%. Between cases that share an adatom or a substrate and differ by over 0.1 eV, it has the right order in 169 of 186 pairs, with a mean error of 47% of the mean difference. The measurements have errors too, and those of different laboratories sometimes differ severalfold. On the 67 that all three have, the median errors are 25% in r²SCAN+rVV10, 26% in PBEsol and 19% in RPBE.", "Against 26 measured adsorption energies of metal atoms, nearly all on metals, r²SCAN+rVV10's median error is 26% (0.53 eV; always guessing the measured median gives 15%), and it binds too strongly in 21. That misses our mark of 10%.", "A harder search from other starts, begun on another potential, was made for 24 random cases of this sort. It changed none of 31 barriers by over 0.03 eV, and 2 more had a value in only one of the searches. Rearranged structures are only met by chance, and it met one over 0.1 eV below the usual search's lowest in 1 of those cases. In one its lowest site was 1.6 eV (20%) higher.", "In 15 random cases on flat metals, two more layers with a finer k-mesh and more vacuum changed barriers by a mean of 0.01 eV (2% of their mean size) and at most 0.03 eV, and adsorption energies by a mean of 0.04 eV (1% or less of their mean size) and at most 0.14 eV. In 1 case the larger cell gave no barrier. In one more the two cells' lowest sites were unlike structures, 2.8 eV apart.", "In 11 random cases on flat metals, a wider cell changed barriers by a mean of 0.01 eV (3% of their mean size) and at most 0.07 eV, and adsorption energies by a mean of 0.04 eV (1% of their mean size) and at most 0.11 eV. In one more the two cells' lowest sites were unlike structures, 1.1 eV apart."], "meanings": "An adsorption energy is from the clean slab and the free atom, and is negative where the atom binds. A barrier for hopping is the highest saddle on the lowest route that was found from the adatom's lowest site to a copy of it, less that site's energy. A structure counts as rearranged, and not as a site, if an atom of the slab has left its place, or if the adatom lies over 2 Å below where it would touch the slab from above (by covalent radii). In an exchange the adatom takes a surface atom's place, and that atom becomes the adatom. Its barrier also counts from the lowest site.", "energies_eV": {"barrier for hopping, in the easiest direction": {"r²SCAN+rVV10": 1.798, "PBEsol": 2.022, "RPBE": 1.897}, "barrier for exchange with a surface atom": {"r²SCAN+rVV10": 1.666, "PBEsol": 1.726, "RPBE": 1.374}, "adsorption energy": {"r²SCAN+rVV10": -5.247, "PBEsol": -6.275, "RPBE": -5.066}, "energy after an exchange, from the adatom's lowest site": {"r²SCAN+rVV10": -2.005}}, "agreement_between_methods": ["The barrier for hopping spans 0.224 eV among these 3 methods, or 12% of their mean size.", "The adsorption energy spans 1.209 eV among these 3 methods, or 22% of their mean size.", "Of the easiest hop and exchange, exchange is lower in r²SCAN+rVV10, PBEsol and RPBE.", "They agree on the sign of each energy that more than one of them gives."], "rates_per_second": {"about": "At 25, 100, 250 and 400 °C, for crossing one copy of that saddle from the site that its barrier counts from, by transition-state theory with no tunnelling or recrossing. Every method takes r²SCAN+rVV10's prefactors, which treat the adatom alone, on a held slab, as a quantum harmonic oscillator. The prefactors haven't been checked against measurements, and an error of 0.1 eV in a barrier changes a rate 49-fold at 25 °C and 5.6-fold at 400 °C.", "hopping, in the easiest direction": {"prefactor": "7.5e12, 7.4e12, 7.2e12, 7.2e12 (from vibrations of 3.4, 3.9 and 7.4 THz at the site, and 2.5 and 5.5 THz across the saddle)", "r²SCAN+rVV10": "3.0e-18, 3.8e-12, 3.5e-5, 2.5e-1", "PBEsol": "5.0e-22, 3.6e-15, 2.4e-7, 5.2e-3", "RPBE": "6.4e-20, 1.8e-13, 3.9e-6, 4.5e-2", "fastest_over_slowest": "6.1e3, 1.1e3, 1.4e2, 48"}, "exchange with a surface atom": {"prefactor": "7.5e12, 7.4e12, 7.2e12, 7.2e12 (assumed to be that for hopping in the easiest direction, so these rates may be tenfold off or more)", "r²SCAN+rVV10": "5.2e-16, 2.3e-10, 6.5e-4, 2.4e0", "PBEsol": "5.0e-17, 3.6e-11, 1.7e-4, 8.6e-1", "RPBE": "4.5e-11, 2.0e-6, 4.2e-1, 3.7e2", "fastest_over_slowest": "8.9e5, 5.7e4, 2.5e3, 4.3e2"}}, "routes_in_r²SCAN+rVV10": {"barrier for hopping, in the easiest direction": "Routes of this height span the whole plane. On the corrected potential one of them has 2 moves, of 2.3 and 3.2 Å, and advances by (1.8, -5.2) Å.", "barrier for exchange with a surface atom": "On the corrected potential the Ag atom that is pushed out ends 5.3 Å from where the adatom was."}, "sites_and_saddles_in_r²SCAN+rVV10": {"lowest site": {"place": "0.4 Å from a long bridge (the lattice's own site)", "nearest_neighbours_A": "2 W at 2.44, 1 W at 2.63", "height_over_the_clean_slab's_outermost_atom_A": 1.37, "most_displaced_atom_of_the_slab": "Ag, by 0.20 Å", "adatom's_Bader_charge_e": -0.04, "adatom's_Hirshfeld_moment_muB": 0.0, "change_in_the_work_function_eV": -0.42, "atoms_around_the_adatom_A": "Mo 0.00 0.00 0.00; W 1.21 1.06 -1.84; W -0.60 -1.49 -1.84; W -1.57 1.11 -1.78; Ag 2.13 -1.51 -1.17; Ag 0.29 3.67 -1.37; Ag -3.36 -1.50 -1.37; W 0.32 -0.23 -3.98"}, "saddle of the hop": {"energy_over_the_lowest_site_eV": 1.798, "place": "0.6 Å from a short bridge", "nearest_neighbours_A": "1 W at 2.31", "height_over_the_clean_slab's_outermost_atom_A": 1.7, "most_displaced_atom_of_the_slab": "Ag, by 0.11 Å", "adatom's_Bader_charge_e": 0.22, "adatom's_Hirshfeld_moment_muB": 2.53, "cell's_moment_muB": 1.82, "change_in_the_work_function_eV": -0.57, "adatom's_rough_share_of_the_motion_along_the_path": 0.93, "atoms_around_the_adatom_A": "Mo 0.00 0.00 0.00; W 0.71 -0.07 -2.20; Ag -2.12 -0.08 -1.72; W -0.21 2.50 -2.12; W -1.11 -2.60 -2.19; W 1.66 -2.65 -2.12; Ag 3.44 -0.06 -1.64"}, "saddle of the exchange": {"energy_over_the_lowest_site_eV": 1.666, "nearest_neighbours_A": "2 W at 2.38", "height_over_the_clean_slab's_outermost_atom_A": 1.26, "most_displaced_atom_of_the_slab": "Ag, by 2.11 Å, with its neighbours 2 W at 2.71, 1 Mo at 2.77 Å", "adatom's_Bader_charge_e": 0.14, "adatom's_Hirshfeld_moment_muB": 0.0, "change_in_the_work_function_eV": -0.52, "adatom's_rough_share_of_the_motion_along_the_path": 0.54, "atoms_around_the_adatom_A": "Mo 0.00 0.00 0.00; W -0.25 -1.65 -1.71; W 1.47 0.79 -1.71; Ag -2.24 1.59 0.32; W 2.55 -1.81 -1.68; W 0.71 3.35 -1.69; W -2.93 -1.79 -1.69; W 0.69 -0.49 -3.90"}, "end of the exchange": {"energy_over_the_lowest_site_eV": -2.005, "nearest_neighbours_A": "2 W at 2.65, 2 W at 2.66, 2 W at 2.75, 1 W at 3.13, 1 W at 3.14", "height_over_the_clean_slab's_outermost_atom_A": -0.36, "most_displaced_atom_of_the_slab": "Ag, by 3.19 Å, with its neighbours 2 W at 2.77, 1 W at 2.83 Å", "place": "in the place of the atom that it pushed out", "adatom's_Bader_charge_e": 0.1, "adatom's_Hirshfeld_moment_muB": 0.0, "change_in_the_work_function_eV": -0.35, "atoms_around_the_adatom_A": "Mo 0.00 0.00 0.00; W -2.65 -0.08 -0.10; W -0.81 2.52 -0.10; W 2.65 0.04 -0.10; W 0.85 -2.51 -0.10; W 0.92 1.30 -2.24; W -0.92 -1.30 -2.24; W -1.80 1.27 -2.22; W 1.80 -1.28 -2.23; W -1.84 -2.62 -0.08; W 1.85 2.61 -0.08; Ag -2.19 1.55 2.09"}, "other site 1": {"energy_over_the_lowest_site_eV": 0.652, "place": "0.2 Å from a long bridge (the lattice's own site)", "nearest_neighbours_A": "1 W at 2.39, 1 Ag at 2.56, 2 W at 2.63", "height_over_the_clean_slab's_outermost_atom_A": 1.31, "most_displaced_atom_of_the_slab": "Ag, by 0.53 Å", "adatom's_Bader_charge_e": 0.02, "adatom's_Hirshfeld_moment_muB": 0.0, "change_in_the_work_function_eV": -0.46, "atoms_around_the_adatom_A": "Mo 0.00 0.00 0.00; W 0.90 1.28 -1.81; Ag -1.34 -1.89 -1.10; W 1.42 -1.43 -1.68; W -1.83 0.87 -1.68; W -0.14 -0.19 -3.92; W 3.60 1.11 -1.80; W -0.16 3.77 -1.80"}}, "clean_surface": {"work_function_eV": {"r²SCAN+rVV10": 4.97, "PBEsol": 4.92, "RPBE": 4.68}, "top_layer's_d_band_centre_from_the_Fermi_level_eV": {"r²SCAN+rVV10": {"Ag": -4.46, "W": 0.01}}}, "free_atom": {"moment_muB": {"r²SCAN+rVV10": 6.0, "PBEsol": 6.0, "RPBE": 6.0}}, "run_times": ["r²SCAN+rVV10 relaxation of a bulk metal in the DFT code (1 atoms): 9 s on 8 vCPUs (AMD EPYC).", "r²SCAN+rVV10 relaxation of a clean slab (64 atoms): 415 s on 16 vCPUs (AMD EPYC).", "search for sites and paths on the learned potential PET-MAD-S v1.6.0 (65 atoms): 1,326 s on 8 vCPUs (AMD EPYC).", "r²SCAN+rVV10 single points that steer the search in the DFT code, 13 runs (65 atoms): 193 to 1,798 s each on 16 vCPUs (AMD EPYC, AMD EPYC 9755, Intel Xeon).", "search for sites and paths on the learned potential PET-OMat-S v1.0.0, corrected to the DFT points so far (65 atoms): 303 s on 16 vCPUs (AMD EPYC).", "search for sites and paths on the learned potential PET-OMat-S v1.0.0, corrected to the DFT points so far, 2 runs (65 atoms): 211 to 446 s each on 8 vCPUs (AMD EPYC).", "r²SCAN+rVV10 points that settle a minimum, and its search for lower states, in the DFT code, 3 runs (65 atoms): 655 to 1,159 s each on 16 vCPUs (Intel Xeon).", "r²SCAN+rVV10 points that settle a saddle, and its search for lower states, in the DFT code, 2 runs (65 atoms): 627 to 948 s each on 16 vCPUs (AMD EPYC).", "r²SCAN+rVV10 single point of a clean slab, with the search for lower states, in the DFT code (64 atoms): 972 s on 16 vCPUs (Intel Xeon).", "r²SCAN+rVV10 states of a free atom in the DFT code (1 atoms): 25 s on 8 vCPUs (AMD EPYC).", "r²SCAN+rVV10 single points for the adatom's vibrations in the DFT code, 2 runs (65 atoms): 198 to 520 s each on 16 vCPUs (AMD EPYC).", "PBEsol relaxation of a bulk metal in the DFT code (1 atoms): 8 s on 8 vCPUs (AMD EPYC).", "PBEsol relaxation of a clean slab, 2 runs (64 atoms): 48 to 308 s each on 16 vCPUs (AMD EPYC 9755, Intel Xeon).", "PBEsol single point of a clean slab, with the search for lower states, in the DFT code (64 atoms): 488 s on 16 vCPUs (Intel Xeon).", "PBEsol states of a free atom in the DFT code (1 atoms): 10 s on 8 vCPUs (AMD EPYC).", "PBEsol points that settle a minimum, and its search for lower states, in the DFT code (65 atoms): 220 s on 16 vCPUs (AMD EPYC).", "PBEsol points that settle a saddle, and its search for lower states, in the DFT code, 2 runs (65 atoms): 393 to 2,125 s each on 16 vCPUs (AMD EPYC, Intel Xeon).", "RPBE relaxation of a bulk metal in the DFT code (1 atoms): 7 s on 8 vCPUs (AMD EPYC).", "RPBE relaxation of a clean slab, 2 runs (64 atoms): 33 to 296 s each on 16 vCPUs (AMD EPYC, Intel Xeon).", "RPBE single point of a clean slab, with the search for lower states, in the DFT code (64 atoms): 277 s on 16 vCPUs (AMD EPYC).", "RPBE states of a free atom in the DFT code (1 atoms): 9 s on 8 vCPUs (AMD EPYC).", "RPBE points that settle a minimum, and its search for lower states, in the DFT code (65 atoms): 1,016 s on 16 vCPUs (Intel Xeon).", "RPBE points that settle a saddle, and its search for lower states, in the DFT code, 2 runs (65 atoms): 669 to 1,135 s each on 16 vCPUs (AMD EPYC 9755, Intel Xeon)."]}